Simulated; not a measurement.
{"title": "The residual resistivity of HfN (rock salt) with O on sites of N, 5.8 for each 100 of all its sites, which is 12% of its N sites", "composition, at.%": {"Hf": 50.0, "N": 44.2, "O": 5.8}, "the perfect crystal": "HfN (rock salt), Fm-3m (225)", "series": ["The residual resistivity of HfN (rock salt) with O on sites of N", "The residual resistivity of HfN (rock salt) with defects, about 6 for each 100 of all the crystal's sites", "The residual resistivity of nitrides with O on sites of N, about 6 for each 100 of all the crystal's sites"], "method": "The Kubo–Greenwood formula, summed by our own script on the levels and velocities of plane-wave PAW DFT in VASP 6.6.1, in r²SCAN, PBEsol and LDA, all on structures that PBEsol relaxed at 520 eV on 2×2×2 k-points. Each method has one self-consistent run on each cell, on 8 other inequivalent k-points, at 400 eV, with a Gaussian smearing of 0.1 eV and the PBE PAW datasets N, O and Hf_pv. The runs have no spin, and no moments were tried. A periodic cell conducts perfectly by itself, so each one's conductivity, as a mean over directions, was summed with an added scattering rate η of 0.1 to 0.5 eV (a Lorentzian's half width), and fitted to 1/(ρ + aη) + cη. The result is the cells' mean ρ, and the extrapolation is our own. The atoms are at rest, so it leaves out phonons, as well as grain boundaries, surfaces, spin–orbit coupling and localisation beyond the cell.", "structures found by": "Three supercells of different shapes each had 104 Hf and 104 N sites. In each, 12 random N atoms were replaced by O. Each cell was shaken and relaxed on the learned potential PET-MAD, and PBEsol then relaxed its atoms and its cell. The disorder is frozen in, and wasn't annealed. We didn't calculate whether the crystal would hold so much, or would hold it in this form, so a real film may instead have other defects, clusters or a second phase.", "our tests": "We compared about 680 of our results with about 3 defects for each 100 sites, in PBEsol, with the dilute limit by another method and program, which they needn't match exactly. In hosts with ample carriers, about 530 defects with no spin gave a median of 0.99 times that limit, with four fifths between 0.78 and 1.22 times, and all between 0.3 and 2.5. Another 70 weak scatterers, whose limit is under 5 µΩ·cm, gave 0.8 to 2.3 times, and 34 that were run with spin 0.2 to 1.9. In semimetals and other hosts with few carriers, 46 gave 0.1 to 3.3 times. That leaves out the cases that we call unresolved and ten whose guests lay in another place, and no larger amount was compared. The functionals share these errors, so their spread is no bound on them.", "lab check": "This method narrowly passed its lab check on crystals. r²SCAN (or PBEsol, for three with moments) was off by a factor of 1.32 on average, where our limit for passing is 1.35, against the measured residual resistivities of 21 crystals with 2 to 26% of vacancies or solutes. It gave 0.6 to 1.3 times the measured value, but 3.5 times for one nitride whose perfect crystal is unstable. It put in the right order all ten pairs that differ only in amount, and whose measured values differ by over 20%. None had interstitials or exchanged atoms, and none was of NiAl, TiN, Ru, Mo, Rh or Ir.", "results": {"r²SCAN": {"the residual resistivity, in µΩ·cm": 13.8, "the same from each cell alone, µΩ·cm": [13.0, 14.3, 14.2], "the same from η of 0.2 to 0.6 eV, µΩ·cm": 15.7, "the same for the perfect crystal, which should give zero, µΩ·cm": 0.1, "states at the Fermi level, per eV and atom": 0.29, "the perfect crystal's states there": 0.28}, "PBEsol": {"the residual resistivity, in µΩ·cm": 12.7, "the same from each cell alone, µΩ·cm": [12.0, 13.1, 13.0], "the same from η of 0.2 to 0.6 eV, µΩ·cm": 14.4, "the same for the perfect crystal, which should give zero, µΩ·cm": 0.1, "states at the Fermi level, per eV and atom": 0.3, "the perfect crystal's states there": 0.29}, "LDA": {"the residual resistivity, in µΩ·cm": 12.7, "the same from each cell alone, µΩ·cm": [11.8, 13.4, 12.8], "the same from η of 0.2 to 0.6 eV, µΩ·cm": 14.3, "the same for the perfect crystal, which should give zero, µΩ·cm": 0.1, "states at the Fermi level, per eV and atom": 0.3, "the perfect crystal's states there": 0.29}}, "the methods' range, as % of their mean": 8, "the resistivity over the number of defects for each 100 of all the sites, µΩ·cm": {"r²SCAN": 2.4, "PBEsol": 2.2, "LDA": 2.2}, "each element's rough share of the states at the Fermi level within the atoms' spheres, in r²SCAN, %": {"Hf": 83, "N": 15, "O": 2}, "the relaxed cells, in PBEsol": {"density, g/cm³": 14.1, "the perfect crystal's density, g/cm³": 14.1, "swelling over the perfect crystal with as many sites, % by volume (unsure by 0.5 points or more)": 0.1, "the largest principal strain of any cell against the perfect crystal, at equal volumes, % (unsure by up to 2 points)": 0.2, "rms move of the atoms from their sites, Å": 0.04, "shortest and typical distance from an atom of the first element to the nearest of the second, Å": {"O–O": [3.0, 3.12], "O–N": [3.07, 3.12], "O–Hf": [2.23, 2.26], "N–N": [3.12, 3.16], "N–Hf": [2.15, 2.21], "Hf–Hf": [3.02, 3.11]}}, "the first cell": {"vectors, Å": [[6.746, -8.979, 6.746], [-11.217, -6.72, -0.007], [4.491, -6.739, -11.243]], "atoms, Å": [["N", -2.22, -17.96, -4.51], ["N", -2.23, -8.97, -9.01], ["N", 8.99, -13.47, -2.22], ["N", 0.02, -17.96, -2.25], ["N", 2.25, -11.22, -6.76], ["N", 4.49, -8.99, -6.74], ["N", -4.48, -13.46, -6.75], ["N", 0.0, -15.7, -4.52], ["N", 2.27, -13.46, -4.51], ["N", 4.5, -11.22, -4.49], ["N", -4.47, -15.7, -4.52], ["N", 2.26, -15.7, -2.24], ["N", 4.51, -13.47, -2.25], ["N", 6.74, -11.23, -2.24], ["N", -2.22, -15.7, -2.24], ["N", -4.5, -8.98, -6.75], ["N", 4.51, -15.73, -0.03], ["N", 6.74, -13.47, 0.0], ["N", -2.23, -17.95, -0.02], ["N", -2.23, -11.22, -6.75], ["N", 0.01, -8.97, -6.74], ["N", 2.25, -6.74, -6.76], ["N", -2.24, -13.47, -4.52], ["N", 0.0, -11.23, -4.5], ["N", 2.25, -8.97, -4.49], ["N", 4.49, -6.73, -4.49], ["N", -4.49, -11.22, -4.53], ["N", 0.0, -13.45, -2.26], ["N", 2.25, -11.23, -2.24], ["N", 4.49, -8.98, -2.24], ["N", -4.48, -13.46, -2.24], ["N", 0.02, -15.7, -0.01], ["N", 2.26, -13.45, 0.0], ["N", 4.51, -11.23, -0.02], ["N", -4.48, -15.7, 0.0], ["N", -4.49, -6.73, -4.51], ["N", 4.5, -13.46, 2.25], ["N", 6.74, -11.22, 2.26], ["N", -2.24, -15.71, 2.22], ["N", -2.25, -8.96, -4.49], ["N", 0.0, -6.73, -4.49], ["N", 2.26, -4.49, -4.51], ["N", -6.73, -8.97, -4.52], ["N", -2.23, -11.21, -2.24], ["N", 0.01, -8.97, -2.27], ["N", -6.74, -11.23, -2.24], ["N", -2.23, -13.44, -0.01], ["N", 2.22, -8.97, 0.01], ["N", 4.5, -6.73, -0.02], ["N", -4.48, -11.22, -0.01], ["N", 0.02, -13.46, 2.23], ["N", 2.24, -11.21, 2.25], ["N", 4.52, -8.99, 2.26], ["N", -4.48, -13.46, 2.24], ["N", -6.73, -6.73, -2.24], ["N", 2.26, -13.47, 4.5], ["N", -4.47, -15.69, 4.5], ["N", -4.48, -8.95, -2.25], ["N", 0.01, -4.49, -2.25], ["N", -8.96, -8.96, -2.25], ["N", -2.24, -8.97, -0.01], ["N", 2.23, -4.52, -0.01], ["N", -6.7, -8.96, -0.02], ["N", -2.21, -11.21, 2.23], ["N", 2.24, -6.74, 2.27], ["N", -6.71, -11.21, 2.24], ["N", -2.22, -13.47, 4.51], ["N", 0.0, -11.21, 4.5], ["N", 2.25, -8.99, 4.48], ["N", 0.01, -17.97, -6.72], ["N", -6.71, -4.49, -0.01], ["N", 6.75, -17.94, -4.5], ["N", 9.01, -15.71, -4.48], ["N", -2.25, -4.49, -0.01], ["N", -0.01, -2.25, -0.02], ["N", -8.98, -6.72, -0.01], ["N", -4.49, -8.95, 2.23], ["N", -2.23, -6.74, 2.26], ["N", 0.01, -4.49, 2.25], ["N", -4.46, -15.7, -8.98], ["N", 2.28, -15.71, -6.77], ["N", 4.5, -13.46, -6.75], ["N", 6.76, -11.22, -6.75], ["N", 2.25, -17.96, -4.51], ["N", 4.52, -15.71, -4.48], ["N", 6.74, -13.48, -4.51], ["N", -2.24, -13.47, -9.0], ["N", 0.0, -11.23, -9.0], ["N", 2.24, -8.97, -8.98], ["N", 4.5, -6.74, -8.98], ["N", -4.5, -11.22, -8.99], ["N", 0.01, -13.48, -6.74], ["O", 6.74, -15.73, -2.23], ["O", -6.73, -11.18, -6.76], ["O", 2.22, -6.74, -2.23], ["O", 0.01, -11.22, 0.0], ["O", 4.51, -11.2, 4.51], ["O", -2.29, -6.72, -2.26], ["O", 0.06, -6.7, -0.02], ["O", 0.02, -8.99, 2.24], ["O", 4.53, -6.72, 4.53], ["O", 0.0, -20.19, -4.54], ["O", -4.44, -6.72, -0.03], ["O", -2.23, -15.72, -6.75], ["Hf", 6.69, -13.47, -6.76], ["Hf", 2.32, -20.2, -4.48], ["Hf", 4.5, -17.96, -4.5], ["Hf", 6.77, -15.73, -4.57], ["Hf", 8.92, -13.48, -4.41], ["Hf", 0.01, -13.45, -8.94], ["Hf", 2.25, -11.24, -9.02], ["Hf", 4.5, -8.99, -9.0], ["Hf", -2.22, -17.95, -6.76], ["Hf", 0.09, -15.73, -6.76], ["Hf", 2.26, -13.46, -6.76], ["Hf", 4.5, -11.22, -6.73], ["Hf", 0.01, -17.87, -4.5], ["Hf", 2.25, -15.71, -4.5], ["Hf", 4.51, -13.47, -4.5], ["Hf", 6.76, -11.22, -4.51], ["Hf", 0.01, -20.2, -2.28], ["Hf", 2.26, -17.97, -2.25], ["Hf", 4.43, -15.71, -2.26], ["Hf", 6.75, -13.41, -2.26], ["Hf", -4.48, -13.45, -9.0], ["Hf", -2.25, -11.22, -9.01], ["Hf", 0.0, -9.06, -8.99], ["Hf", 2.32, -6.71, -8.99], ["Hf", -4.54, -15.71, -6.75], ["Hf", -2.24, -13.41, -6.76], ["Hf", 0.0, -11.22, -6.74], ["Hf", 2.25, -8.98, -6.75], ["Hf", 4.5, -6.8, -6.73], ["Hf", -2.24, -15.71, -4.43], ["Hf", 0.01, -13.49, -4.51], ["Hf", 2.25, -11.22, -4.5], ["Hf", 4.5, -8.97, -4.48], ["Hf", -2.22, -17.96, -2.27], ["Hf", 0.03, -15.71, -2.27], ["Hf", 2.25, -13.44, -2.26], ["Hf", 4.49, -11.23, -2.25], ["Hf", 0.01, -17.86, -0.01], ["Hf", 2.26, -15.71, 0.01], ["Hf", 4.51, -13.48, 0.0], ["Hf", 6.75, -11.22, 0.02], ["Hf", -4.42, -11.22, -6.76], ["Hf", -2.24, -8.99, -6.76], ["Hf", 0.01, -6.73, -6.67], ["Hf", 2.17, -4.5, -6.76], ["Hf", -4.48, -13.46, -4.51], ["Hf", -2.25, -11.22, -4.49], ["Hf", 0.0, -8.97, -4.48], ["Hf", 2.25, -6.73, -4.56], ["Hf", -4.48, -15.72, -2.27], ["Hf", -2.24, -13.44, -2.26], ["Hf", 0.02, -11.2, -2.32], ["Hf", 2.24, -9.05, -2.24], ["Hf", 4.56, -6.74, -2.26], ["Hf", -2.23, -15.7, -0.02], ["Hf", 0.01, -13.54, -0.02], ["Hf", 2.31, -11.2, 0.01], ["Hf", 4.48, -8.98, 0.0], ["Hf", -2.22, -17.96, 2.23], ["Hf", 0.01, -15.69, 2.25], ["Hf", 2.26, -13.45, 2.25], ["Hf", 4.49, -11.23, 2.18], ["Hf", -6.73, -11.23, -4.43], ["Hf", -4.49, -8.98, -4.5], ["Hf", -2.24, -6.72, -4.57], ["Hf", 0.0, -4.49, -4.48], ["Hf", -4.49, -11.21, -2.28], ["Hf", -2.22, -9.03, -2.23], ["Hf", -0.03, -6.73, -2.31], ["Hf", 2.23, -4.43, -2.26], ["Hf", -4.48, -13.46, 0.02], ["Hf", -2.29, -11.19, 0.0], ["Hf", -0.02, -8.95, -0.08], ["Hf", 2.31, -6.75, 0.09], ["Hf", -4.48, -15.7, 2.26], ["Hf", -2.22, -13.45, 2.24], ["Hf", 0.02, -11.29, 2.31], ["Hf", 2.33, -8.98, 2.25], ["Hf", 4.49, -6.74, 2.2], ["Hf", -2.22, -15.71, 4.48], ["Hf", 0.01, -13.46, 4.48], ["Hf", 2.2, -11.23, 4.48], ["Hf", 4.5, -8.96, 4.52], ["Hf", -6.73, -8.98, -2.26], ["Hf", -4.55, -6.72, -2.33], ["Hf", -2.23, -4.48, -2.24], ["Hf", 0.07, -2.25, -2.26], ["Hf", -6.72, -11.2, -0.01], ["Hf", -4.46, -9.03, -0.01], ["Hf", -2.19, -6.74, 0.06], ["Hf", -0.02, -4.42, -0.02], ["Hf", -4.47, -11.2, 2.27], ["Hf", -2.3, -8.97, 2.22], ["Hf", 0.0, -6.67, 2.28], ["Hf", 2.26, -4.5, 2.26], ["Hf", -4.4, -13.46, 4.41], ["Hf", -2.24, -11.22, 4.48], ["Hf", 0.01, -8.97, 4.56], ["Hf", -8.96, -8.97, 0.01], ["Hf", -6.8, -6.73, 0.01], ["Hf", -4.48, -4.41, -0.01], ["Hf", -2.26, -2.24, 0.07], ["Hf", 0.0, -0.08, 0.0], ["Hf", -6.71, -8.98, 2.18]]}, "run_times": ["relaxations with the learned potential PET-MAD, and not DFT, 4 runs (208 atoms): 17 to 52 s each on 4 vCPUs (AMD EPYC, Intel Xeon).", "PBEsol relaxation, in VASP, 4 runs (208 atoms): 1,002 to 3,764 s each on 32 vCPUs (AMD EPYC, Intel Xeon).", "r²SCAN single point with optical matrix elements, in VASP, 6 runs (208 atoms): 1,180 to 3,474 s each on 32 vCPUs (AMD EPYC, Intel Xeon).", "PBEsol single point with optical matrix elements, in VASP, 6 runs (208 atoms): 1,221 to 3,144 s each on 32 vCPUs (AMD EPYC, Intel Xeon).", "LDA single point with optical matrix elements, in VASP, 6 runs (208 atoms): 1,172 to 2,125 s each on 32 vCPUs (AMD EPYC, Intel Xeon)."]}